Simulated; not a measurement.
{"formula": "Cu2InGaSe4", "space_group": "I-42m", "property": "orbital make-up of the electronic states", "method": {"name": "r²SCAN, with Löwdin's projections of the states", "program": "our DFT code", "known_error": "In our tests on 61 crystals, our DFT code and VASP agreed within 0.05 eV on a centre and 1 point on a share nine times in ten, but another choice of orbitals often changes a share by 10 to 60% of itself, and typically moves a centre by 0.1 eV, or by 0.3 for an early metal's d and 0.7 for a metal's p."}, "notes": ["Our DFT code projects the states on free atoms' orbitals, made orthogonal by Löwdin's method, and our own script averages over energy, so counts and shares are approximate.", "A shell's centre is the mean energy of the middle 80% of its filled states, over all its element's atoms, and its marks are the means around their 10% and 90% points. Its count includes its share of the bonds, so a formally empty shell has one too.", "Energies are from the valence-band top, and states are counted down to −12 eV, or −17 for In 5s, In 5p, Ga 4s, Ga 4p and Se 4p. A shell may have gaps between its marks, so its centre is a mean and needn't be a level. Weight in a distant band can pull a mark far out, and the centre too.", "The shares of the highest filled and the lowest empty state are means over any states that are degenerate with them. Those within 0.3 eV can differ, since a flatter band nearby can outweigh that state.", "The rest of the states lies in shells that aren't named, such as most elements' outer s, or in no orbital, as between the atoms. At the lowest empty state it is so large that the named shells are a poor description. Most metals' empty p shells aren't projected on, so their neighbours' counts and shares take in part of that weight.", "These states are calculated without spin–orbit coupling, which would split In 5p and Se 4p.", "The remaining notes are on the crystal's structure and ground state.", "r²SCAN puts Cu's and Ag's filled d levels too high, so such a compound's gap is typically 0.6 to 1.1 eV too narrow, and can close."], "caution": "Some of these results are doubtful; see the notes after them.", "values": {"filled_shells": {"Cu 3d": {"electrons_per_atom": 9.8, "centre_eV": -1.87, "lower_mark_eV": -3.6, "upper_mark_eV": -0.8}, "In 5s": {"electrons_per_atom": 1.1, "centre_eV": -6.66, "lower_mark_eV": -12.4, "upper_mark_eV": -3.0}, "In 5p": {"electrons_per_atom": 1.5, "centre_eV": null, "lower_mark_eV": null, "upper_mark_eV": -1.9}, "Ga 4s": {"electrons_per_atom": 1.1, "centre_eV": -7.88, "lower_mark_eV": -14.3, "upper_mark_eV": -3.8}, "Ga 4p": {"electrons_per_atom": 1.7, "centre_eV": null, "lower_mark_eV": null, "upper_mark_eV": -2.0}, "Se 4p": {"electrons_per_atom": 4.6, "centre_eV": -3.82, "lower_mark_eV": -6.2, "upper_mark_eV": -1.0}}, "shares_within_0.3_eV_of_the_valence_band_top_percent": {"Se 4p": 49, "Cu 3d": 47, "Ga 4p": 1, "In 5p": 1, "the rest": 3}, "shares_within_0.3_eV_of_the_conduction_band_bottom_percent": {"Se 4p": 26, "In 5s": 19, "Ga 4s": 11, "Cu 3d": 8, "the rest": 34}, "shares_of_the_highest_filled_state_percent": {"Se 4p": 53, "Cu 3d": 45, "the rest": 1}, "shares_of_the_lowest_empty_state_percent": {"In 5s": 22, "Se 4p": 17, "Ga 4s": 14, "Cu 3d": 5, "the rest": 43}}, "structure": {"cell": {"a": 5.708, "c": 11.356}, "sites": [["Cu", "4d", 0, 0.5, 0.25], ["In", "2a", 0, 0, 0], ["Ga", "2b", 0, 0, 0.5], ["Se", "8i", 0.2359, 0.2359, 0.3658]], "relaxed_in": "r²SCAN", "starting_structure": "a calculated one from the Alexandria database"}, "ground_state": {"method": "r²SCAN", "program": "our DFT code", "energy_above_hull_meV_per_atom": 5, "magnetic_order": "none"}, "notes_on_the_results": {"notes": ["Part of In 5p lies far down, among the s bands, which pull its lower mark down to −13.9 eV, and can pull its centre too, which comes out at −6.05 eV, so neither is given as a value.", "Part of Ga 4p lies far down, among the s bands, which pull its lower mark down to −13.9 eV, and can pull its centre too, which comes out at −6.49 eV, so neither is given as a value.", "At the conduction-band bottom the band is so light that few k-points lie near it, so the shares within 0.3 eV of it may be off by 10 points."]}, "run_times": {"this_property": ["Our DFT code, r²SCAN single point with density of states (8 atoms, 6×6×6 k-mesh, 11×11×11 k-mesh for the density of states): 17 s on 16 vCPUs (AMD EPYC)."]}}